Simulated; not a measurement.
{"material": "amorphous Mg₂Ta₂O₇ on SiGe", "family": "amorphous insulators on silicon, germanium and other cubic channels", "design": {"channel": "SiGe", "host": "Mg", "guest": "Ta", "share": 0.5, "nitrogen": 0}, "what": "one periodic stack of amorphous Mg₂Ta₂O₇ and SiGe(001), with two interfaces", "formula": "Mg22Ta22Ge44O93Si44", "method": "A stack is periodic, with two abrupt interfaces on SiGe(001), and has no native oxide, interlayer, hydrogen or fixed charge. The insulator has just enough extra anions to take the electrons of the faces' cut bonds. The channel is an unstrained, ordered cell of eight atoms, and not a random alloy. The insulator was melted and quenched between the faces by the learned potential PET-MAD, with every mass set to 25 u, under restraints that keep the channel whole, its back bonds free of anions, the anions apart and the film unpolarised. Then r²SCAN relaxed it for up to about eight steps at one k-point, with the channel's inner planes held, and lined up the two sides by the potentials at their atoms. The insulator's edges are medians over 6 cells of the glass alone, which PET-MAD quenched and r²SCAN relaxed. They are from PBE0 with 1/ε∞ of exact exchange, in one snapshot of PET-MAD's zero-point and 300 K vibrations. The channel's edges are HSE06's at r²SCAN's lattice, with the valence edge raised as spin–orbit coupling raises r²SCAN's. The code is our DFT code, but for the channel's lattice and spin–orbit shift and the glass's ε∞, which are VASP's.", "check_against_measurements": {"summary": "This method failed its check, against internal photoemission from one group on 12 channels and photoemission from seven groups on silicon. Between channels, a change in the insulator's conduction edge over the channel's valence edge was 0.68 eV off (root mean square), where 0.5 was allowed and predicting no change gives 0.70. A change of insulator was 0.69 eV off for electrons, against 0.64, and 0.87 for holes, against 0.92. Without silica, both were about twice as far off as predicting no change. Against internal photoemission, the conduction edges of insulators other than silica lay 0.5 eV too low on silicon, on average, and 0.5 eV too high on germanium. Barriers for holes were 0.7 eV too high on average, and Al₂O₃'s and HfO₂'s on silicon 0.9 to 2.3 eV too high. Nine of the alloy channels weren't compared, SiGe among them. The channel's gap, which the barrier for electrons subtracts, is unchecked, as are the density, the permittivity and the bonds.", "properties": {}}, "caveats": ["The potential feels no long-range field, and it sets where the ions near the interface end up, and so the interface's dipole. Melting eight pairs again in r²SCAN moved their mean barriers by up to 0.7 eV, and the standard errors leave that out.", "A stack has a gap if r²SCAN gives it over 0.3 eV at its one k-point. The others are averaged in, and the mean is unsound if they are the majority.", "By our own rule, a cell is partly crystallised if its cations' strongest Bragg peak is over half a perfect crystal's. Glassy ones have 0.15 to 0.4 of it, and some lie between.", "The hybrid's gaps of these glasses can miss those of real films by about 2 eV either way. Silica's is 9.9 eV against a measured 8.9 (Afanas'ev and Stesmans, 2000)."], "this_stack": {"electron_barrier_ev": 1.119, "hole_barrier_ev": 4.294, "r2scan_gap_at_one_k_point_ev": 1.076}, "mean_of_all_stacks": {"electron_barrier_ev": 1.897, "hole_barrier_ev": 3.516, "percent_with_a_gap": 100.0}, "partly_crystallised": false, "strongest_bragg_peak_of_the_cations": 0.23, "mean_atom_of_the_channel_faces": {"bonds_to_insulator_anions": 2.062, "bonds_to_insulator_cations": 0.125, "bonds_along_the_face": 0.0, "share_with_under_four_bonds": 0.0}, "largest_force_left_ev_angstrom": 0.102, "quench_ps": 15.0, "structure_from_learned_potential": {"lattice_angstrom": [[11.106, 0.0, 0.0], [0.0, 11.106, 0.0], [0.0, 0.0, 31.719]], "sites_fractional": [["Si", 0.0195, 0.0221, 0.436], ["Ge", 0.2154, 0.2477, 0.4395], ["Si", 0.9658, 0.4731, 0.443], ["Ge", 0.2603, 0.773, 0.4337], ["Si", 0.4702, 0.9779, 0.4337], ["Ge", 0.7604, 0.2683, 0.4257], ["Si", 0.5345, 0.5084, 0.4372], ["Ge", 0.7416, 0.7301, 0.4391], ["Si", 0.1067, 0.3797, 0.3943], ["Ge", 0.3702, 0.1344, 0.3962], ["Si", 0.1203, 0.8849, 0.3911], ["Ge", 0.3818, 0.6171, 0.3975], ["Si", 0.6192, 0.3823, 0.3865], ["Ge", 0.8857, 0.1231, 0.3902], ["Si", 0.6211, 0.8728, 0.3958], ["Ge", 0.8856, 0.6238, 0.3954], ["Si", 0.0027, 0.2523, 0.348], ["Ge", 0.2499, 0.006, 0.3495], ["Si", 0.0045, 0.7502, 0.3507], ["Ge", 0.2445, 0.5009, 0.3527], ["Si", 0.4993, 0.2473, 0.3496], ["Ge", 0.7454, 0.9989, 0.3512], ["Si", 0.501, 0.7466, 0.3515], ["Ge", 0.7538, 0.5069, 0.3486], ["Si", 0.1223, 0.125, 0.3064], ["Ge", 0.3778, 0.375, 0.3064], ["Si", 0.1223, 0.625, 0.3064], ["Ge", 0.3778, 0.875, 0.3064], ["Si", 0.6223, 0.125, 0.3064], ["Ge", 0.8778, 0.375, 0.3064], ["Si", 0.6223, 0.625, 0.3064], ["Ge", 0.8778, 0.875, 0.3064], ["Si", 0.0027, 0.0, 0.2626], ["Ge", 0.2472, 0.25, 0.2626], ["Si", 0.0027, 0.5, 0.2626], ["Ge", 0.2472, 0.75, 0.2626], ["Si", 0.5027, 0.0, 0.2626], ["Ge", 0.7472, 0.25, 0.2626], ["Si", 0.5027, 0.5, 0.2626], ["Ge", 0.7472, 0.75, 0.2626], ["Si", 0.1223, 0.375, 0.2188], ["Ge", 0.3778, 0.125, 0.2188], ["Si", 0.1223, 0.875, 0.2188], ["Ge", 0.3778, 0.625, 0.2188], ["Si", 0.6223, 0.375, 0.2188], ["Ge", 0.8778, 0.125, 0.2188], ["Si", 0.6223, 0.875, 0.2188], ["Ge", 0.8778, 0.625, 0.2188], ["Si", 0.0027, 0.25, 0.1751], ["Ge", 0.2472, 0.0, 0.1751], ["Si", 0.0027, 0.75, 0.1751], ["Ge", 0.2472, 0.5, 0.1751], ["Si", 0.5027, 0.25, 0.1751], ["Ge", 0.7472, 0.0, 0.1751], ["Si", 0.5027, 0.75, 0.1751], ["Ge", 0.7472, 0.5, 0.1751], ["Si", 0.1223, 0.125, 0.1313], ["Ge", 0.3778, 0.375, 0.1313], ["Si", 0.1223, 0.625, 0.1313], ["Ge", 0.3778, 0.875, 0.1313], ["Si", 0.6223, 0.125, 0.1313], ["Ge", 0.8778, 0.375, 0.1313], ["Si", 0.6223, 0.625, 0.1313], ["Ge", 0.8778, 0.875, 0.1313], ["Si", 0.0013, 0.0059, 0.0881], ["Ge", 0.2448, 0.2457, 0.0842], ["Si", 0.0066, 0.4975, 0.0854], ["Ge", 0.2432, 0.7518, 0.0872], ["Si", 0.5029, 0.0045, 0.0865], ["Ge", 0.7479, 0.2447, 0.0859], ["Si", 0.5122, 0.4952, 0.0875], ["Ge", 0.7443, 0.7496, 0.0843], ["Si", 0.1148, 0.3649, 0.038], ["Ge", 0.3867, 0.1299, 0.0394], ["Si", 0.1203, 0.8851, 0.0433], ["Ge", 0.3866, 0.6263, 0.0489], ["Si", 0.6241, 0.3682, 0.0394], ["Ge", 0.9009, 0.1454, 0.0427], ["Si", 0.6189, 0.8854, 0.0402], ["Ge", 0.8914, 0.6308, 0.0414], ["Si", 0.0181, 0.2936, 0.9717], ["Ge", 0.2703, 0.9838, 0.9959], ["Si", 0.9833, 0.7858, 0.9976], ["Ge", 0.2734, 0.4882, 0.005], ["Si", 0.4795, 0.2749, 0.9911], ["Ge", 0.7813, 0.999, 0.0025], ["Si", 0.4719, 0.7696, 0.0025], ["Ge", 0.7866, 0.4758, 0.0002], ["Ta", 0.1726, 0.7546, 0.5406], ["O", 0.9741, 0.162, 0.9516], ["Mg", 0.276, 0.4092, 0.9215], ["O", 0.9516, 0.4973, 0.7224], ["Ta", 0.2091, 0.6039, 0.7395], ["O", 0.2114, 0.5884, 0.5506], ["O", 0.5182, 0.0227, 0.5606], ["O", 0.5161, 0.0323, 0.4798], ["O", 0.2911, 0.8617, 0.5475], ["Ta", 0.0605, 0.5611, 0.8474], ["O", 0.1821, 0.7387, 0.4815], ["O", 0.0643, 0.4118, 0.8164], ["O", 0.3768, 0.3771, 0.9777], ["O", 0.3789, 0.6774, 0.6093], ["O", 0.2278, 0.3257, 0.4857], ["O", 0.7378, 0.0121, 0.5338], ["O", 0.3296, 0.1393, 0.6247], ["O", 0.9566, 0.9154, 0.6464], ["O", 0.437, 0.0477, 0.8422], ["O", 0.5585, 0.7864, 0.7352], ["O", 0.9986, 0.5138, 0.491], ["Mg", 0.2255, 0.7274, 0.9471], ["Ta", 0.1621, 0.2705, 0.7321], ["Mg", 0.8396, 0.5962, 0.5252], ["O", 0.1998, 0.435, 0.7287], ["Mg", 0.8691, 0.8883, 0.5172], ["O", 0.7031, 0.9461, 0.7036], ["Ta", 0.7132, 0.8402, 0.7556], ["O", 0.0177, 0.7292, 0.8507], ["O", 0.3899, 0.8052, 0.846], ["O", 0.7311, 0.5348, 0.95], ["O", 0.7485, 0.0584, 0.9521], ["O", 0.2324, 0.2293, 0.791], ["O", 0.5477, 0.5999, 0.8059], ["O", 0.1413, 0.7245, 0.6997], ["O", 0.8704, 0.8711, 0.9857], ["O", 0.348, 0.8743, 0.6647], ["O", 0.6826, 0.9633, 0.7921], ["O", 0.8994, 0.567, 0.8104], ["O", 0.0153, 0.2479, 0.7587], ["O", 0.2109, 0.3684, 0.5767], ["O", 0.4765, 0.5896, 0.8878], ["O", 0.5369, 0.6956, 0.9645], ["O", 0.8069, 0.8389, 0.5808], ["O", 0.9022, 0.9484, 0.8855], ["Ta", 0.2674, 0.7219, 0.6534], ["Mg", 0.1793, 0.2374, 0.6145], ["O", 0.8978, 0.6897, 0.6605], ["O", 0.5606, 0.7924, 0.5471], ["Mg", 0.5932, 0.0739, 0.9238], ["O", 0.9901, 0.5063, 0.8943], ["O", 0.5782, 0.2521, 0.5524], ["Mg", 0.0708, 0.2379, 0.8224], ["O", 0.4961, 0.0447, 0.6816], ["Ta", 0.5553, 0.6476, 0.5834], ["Ta", 0.5661, 0.4176, 0.665], ["Ta", 0.6826, 0.1105, 0.6862], ["O", 0.8017, 0.7409, 0.4906], ["Mg", 0.925, 0.412, 0.7765], ["O", 0.4657, 0.9528, 0.9201], ["O", 0.8526, 0.3812, 0.4498], ["Ta", 0.3907, 0.6439, 0.8391], ["O", 0.1322, 0.7619, 0.6116], ["Mg", 0.534, 0.8653, 0.6811], ["O", 0.8894, 0.8294, 0.7454], ["O", 0.7565, 0.7516, 0.8099], ["O", 0.4492, 0.5238, 0.5608], ["O", 0.3361, 0.3249, 0.8716], ["Mg", 0.4378, 0.9026, 0.5208], ["Mg", 0.1466, 0.44, 0.5203], ["Ta", 0.6512, 0.9159, 0.5858], ["Ta", 0.0063, 0.0788, 0.656], ["O", 0.2386, 0.0966, 0.8666], ["O", 0.5268, 0.4461, 0.7209], ["Mg", 0.5974, 0.3309, 0.7653], ["O", 0.9389, 0.9609, 0.47], ["O", 0.302, 0.1698, 0.7168], ["Ta", 0.9522, 0.762, 0.6044], ["Mg", 0.0304, 0.836, 0.8981], ["O", 0.133, 0.3146, 0.94], ["Mg", 0.1291, 0.1479, 0.914], ["O", 0.2389, 0.5799, 0.8569], ["O", 0.1046, 0.2365, 0.6756], ["O", 0.2066, 0.5522, 0.6415], ["O", 0.151, 0.0056, 0.6814], ["O", 0.0519, 0.7534, 0.9543], ["O", 0.2154, 0.8356, 0.8983], ["Mg", 0.9442, 0.7399, 0.7959], ["Ta", 0.6222, 0.1231, 0.5167], ["O", 0.5031, 0.242, 0.8059], ["Ta", 0.3243, 0.0525, 0.6748], ["O", 0.3531, 0.6456, 0.6995], ["O", 0.5271, 0.2134, 0.9499], ["Mg", 0.7528, 0.8929, 0.8583], ["O", 0.1233, 0.1157, 0.4508], ["O", 0.0172, 0.8278, 0.5474], ["O", 0.6732, 0.5632, 0.5512], ["O", 0.5919, 0.8009, 0.6251], ["O", 0.098, 0.6507, 0.7778], ["O", 0.6956, 0.2058, 0.4731], ["Ta", 0.8568, 0.1192, 0.9019], ["Mg", 0.5995, 0.0917, 0.8222], ["Ta", 0.7235, 0.5713, 0.8133], ["O", 0.5054, 0.4244, 0.4757], ["O", 0.7443, 0.4378, 0.6724], ["O", 0.3384, 0.6172, 0.7785], ["O", 0.6624, 0.1951, 0.7341], ["O", 0.345, 0.8311, 0.9837], ["O", 0.5906, 0.5676, 0.6358], ["Mg", 0.5114, 0.1603, 0.6059], ["O", 0.6985, 0.0628, 0.8719], ["Mg", 0.9924, 0.8188, 0.6976], ["O", 0.0443, 0.1276, 0.6038], ["Ta", 0.8274, 0.5669, 0.696], ["O", 0.2476, 0.5576, 0.955], ["Mg", 0.4964, 0.6217, 0.7435], ["Ta", 0.334, 0.9542, 0.8868], ["Ta", 0.3534, 0.2042, 0.8334], ["O", 0.3782, 0.8761, 0.4558], ["O", 0.999, 0.1617, 0.8692], ["O", 0.9283, 0.6198, 0.5779], ["O", 0.795, 0.2713, 0.8936], ["Ta", 0.3035, 0.4962, 0.5982], ["O", 0.7368, 0.4213, 0.7846], ["O", 0.4143, 0.4052, 0.6339], ["O", 0.8514, 0.1363, 0.674], ["Ta", 0.6215, 0.6351, 0.917], ["O", 0.6783, 0.7713, 0.8954], ["O", 0.24, 0.0321, 0.9436], ["O", 0.5963, 0.2519, 0.6522], ["Mg", 0.8353, 0.4323, 0.9089], ["O", 0.7128, 0.5343, 0.8703], ["O", 0.9007, 0.3867, 0.9693], ["O", 0.629, 0.6153, 0.4485], ["O", 0.6644, 0.0447, 0.6227], ["Mg", 0.5649, 0.4216, 0.5313], ["O", 0.7309, 0.6345, 0.7379]]}, "structure_after_r2scan": {"lattice_angstrom": [[11.106, 0.0, 0.0], [0.0, 11.106, 0.0], [0.0, 0.0, 31.719]], "sites_fractional": [["Si", 0.0222, 0.023, 0.4376], ["Ge", 0.2161, 0.2445, 0.4406], ["Si", 0.967, 0.4753, 0.4432], ["Ge", 0.263, 0.7748, 0.4329], ["Si", 0.4705, 0.9782, 0.434], ["Ge", 0.7643, 0.2727, 0.4276], ["Si", 0.533, 0.5078, 0.4382], ["Ge", 0.7359, 0.7281, 0.4405], ["Si", 0.1077, 0.3762, 0.3957], ["Ge", 0.3713, 0.1359, 0.3972], ["Si", 0.1203, 0.8851, 0.3922], ["Ge", 0.381, 0.617, 0.3985], ["Si", 0.6204, 0.3813, 0.3882], ["Ge", 0.8859, 0.1249, 0.3924], ["Si", 0.621, 0.8723, 0.3967], ["Ge", 0.883, 0.6264, 0.3966], ["Si", 0.0014, 0.2518, 0.3483], ["Ge", 0.2504, 0.006, 0.3498], ["Si", 0.0043, 0.7504, 0.3507], ["Ge", 0.2437, 0.4996, 0.3528], ["Si", 0.5002, 0.2481, 0.3498], ["Ge", 0.7465, 0.9997, 0.3517], ["Si", 0.5006, 0.7462, 0.3517], ["Ge", 0.7539, 0.5057, 0.349], ["Si", 0.1223, 0.125, 0.3064], ["Ge", 0.3778, 0.375, 0.3064], ["Si", 0.1223, 0.625, 0.3064], ["Ge", 0.3778, 0.875, 0.3064], ["Si", 0.6223, 0.125, 0.3064], ["Ge", 0.8778, 0.375, 0.3064], ["Si", 0.6223, 0.625, 0.3064], ["Ge", 0.8778, 0.875, 0.3064], ["Si", 0.0027, 0.0, 0.2626], ["Ge", 0.2472, 0.25, 0.2626], ["Si", 0.0027, 0.5, 0.2626], ["Ge", 0.2472, 0.75, 0.2626], ["Si", 0.5027, 0.0, 0.2626], ["Ge", 0.7472, 0.25, 0.2626], ["Si", 0.5027, 0.5, 0.2626], ["Ge", 0.7472, 0.75, 0.2626], ["Si", 0.1223, 0.375, 0.2188], ["Ge", 0.3778, 0.125, 0.2188], ["Si", 0.1223, 0.875, 0.2188], ["Ge", 0.3778, 0.625, 0.2188], ["Si", 0.6223, 0.375, 0.2188], ["Ge", 0.8778, 0.125, 0.2188], ["Si", 0.6223, 0.875, 0.2188], ["Ge", 0.8778, 0.625, 0.2188], ["Si", 0.0027, 0.25, 0.1751], ["Ge", 0.2472, 0.0, 0.1751], ["Si", 0.0027, 0.75, 0.1751], ["Ge", 0.2472, 0.5, 0.1751], ["Si", 0.5027, 0.25, 0.1751], ["Ge", 0.7472, 0.0, 0.1751], ["Si", 0.5027, 0.75, 0.1751], ["Ge", 0.7472, 0.5, 0.1751], ["Si", 0.1223, 0.125, 0.1313], ["Ge", 0.3778, 0.375, 0.1313], ["Si", 0.1223, 0.625, 0.1313], ["Ge", 0.3778, 0.875, 0.1313], ["Si", 0.6223, 0.125, 0.1313], ["Ge", 0.8778, 0.375, 0.1313], ["Si", 0.6223, 0.625, 0.1313], ["Ge", 0.8778, 0.875, 0.1313], ["Si", 0.9997, 0.0065, 0.0887], ["Ge", 0.2443, 0.2458, 0.0853], ["Si", 0.0055, 0.4978, 0.0864], ["Ge", 0.2441, 0.7513, 0.0883], ["Si", 0.5026, 0.0035, 0.0875], ["Ge", 0.7493, 0.2436, 0.087], ["Si", 0.5125, 0.4947, 0.0885], ["Ge", 0.7441, 0.7494, 0.0851], ["Si", 0.1162, 0.3672, 0.0396], ["Ge", 0.3848, 0.1278, 0.0411], ["Si", 0.1194, 0.8828, 0.0452], ["Ge", 0.3881, 0.6271, 0.0504], ["Si", 0.6249, 0.3667, 0.0411], ["Ge", 0.9017, 0.1467, 0.0428], ["Si", 0.6191, 0.8851, 0.0413], ["Ge", 0.8893, 0.6299, 0.0422], ["Si", 0.0149, 0.2898, 0.9765], ["Ge", 0.268, 0.9807, 0.999], ["Si", 0.9829, 0.7852, 0.0002], ["Ge", 0.2746, 0.4886, 0.008], ["Si", 0.4799, 0.2725, 0.9948], ["Ge", 0.781, 0.9989, 0.0054], ["Si", 0.4725, 0.7688, 0.0046], ["Ge", 0.7843, 0.4746, 0.0025], ["Ta", 0.1734, 0.7518, 0.5397], ["O", 0.9712, 0.1591, 0.9541], ["Mg", 0.274, 0.403, 0.9259], ["O", 0.9517, 0.4893, 0.7241], ["Ta", 0.2075, 0.6002, 0.7408], ["O", 0.2124, 0.5869, 0.5519], ["O", 0.5172, 0.0206, 0.5617], ["O", 0.5183, 0.032, 0.4805], ["O", 0.2919, 0.8564, 0.5499], ["Ta", 0.0592, 0.5591, 0.8494], ["O", 0.1863, 0.737, 0.4816], ["O", 0.0594, 0.4069, 0.8202], ["O", 0.3759, 0.3741, 0.9821], ["O", 0.3801, 0.6733, 0.6117], ["O", 0.2298, 0.3223, 0.4874], ["O", 0.7375, 0.0116, 0.536], ["O", 0.3317, 0.1371, 0.6273], ["O", 0.9549, 0.9125, 0.6474], ["O", 0.4374, 0.0489, 0.8464], ["O", 0.5617, 0.7807, 0.7364], ["O", 0.0015, 0.5166, 0.4918], ["Mg", 0.2248, 0.7247, 0.9493], ["Ta", 0.1628, 0.265, 0.7341], ["Mg", 0.8412, 0.5945, 0.5244], ["O", 0.2023, 0.4295, 0.7321], ["Mg", 0.8699, 0.8878, 0.5181], ["O", 0.7037, 0.9444, 0.7054], ["Ta", 0.7142, 0.8383, 0.7571], ["O", 0.0155, 0.7274, 0.8522], ["O", 0.3885, 0.8047, 0.8488], ["O", 0.7285, 0.5317, 0.9519], ["O", 0.7477, 0.0567, 0.9543], ["O", 0.2333, 0.2293, 0.7942], ["O", 0.5459, 0.5967, 0.8072], ["O", 0.1399, 0.7211, 0.7016], ["O", 0.8708, 0.8714, 0.9888], ["O", 0.3477, 0.8708, 0.667], ["O", 0.6821, 0.96, 0.7942], ["O", 0.8973, 0.5636, 0.8125], ["O", 0.0179, 0.2413, 0.7614], ["O", 0.2099, 0.3662, 0.5783], ["O", 0.4754, 0.5894, 0.8894], ["O", 0.5367, 0.6937, 0.9666], ["O", 0.8066, 0.8372, 0.5822], ["O", 0.9, 0.9461, 0.888], ["Ta", 0.2657, 0.7194, 0.6542], ["Mg", 0.1811, 0.2328, 0.6152], ["O", 0.9002, 0.6855, 0.6618], ["O", 0.5587, 0.7908, 0.5487], ["Mg", 0.5918, 0.0729, 0.9261], ["O", 0.9904, 0.5083, 0.8972], ["O", 0.5777, 0.2501, 0.5538], ["Mg", 0.0715, 0.2332, 0.8247], ["O", 0.495, 0.0409, 0.6855], ["Ta", 0.5572, 0.6448, 0.5847], ["Ta", 0.5653, 0.4145, 0.6664], ["Ta", 0.6832, 0.1081, 0.6871], ["O", 0.8003, 0.7419, 0.4919], ["Mg", 0.9238, 0.4072, 0.7789], ["O", 0.4632, 0.9512, 0.9234], ["O", 0.8523, 0.3865, 0.4535], ["Ta", 0.3891, 0.6441, 0.8409], ["O", 0.1307, 0.758, 0.6144], ["Mg", 0.5362, 0.8627, 0.6821], ["O", 0.8905, 0.8292, 0.7475], ["O", 0.7541, 0.7482, 0.8116], ["O", 0.451, 0.5213, 0.5627], ["O", 0.3371, 0.3238, 0.8753], ["Mg", 0.4358, 0.9026, 0.5213], ["Mg", 0.1484, 0.4394, 0.5199], ["Ta", 0.6495, 0.914, 0.5859], ["Ta", 0.0068, 0.075, 0.6568], ["O", 0.2376, 0.0978, 0.8697], ["O", 0.5253, 0.4434, 0.7223], ["Mg", 0.5959, 0.327, 0.7664], ["O", 0.944, 0.9652, 0.4733], ["O", 0.2996, 0.159, 0.7209], ["Ta", 0.9512, 0.7586, 0.6047], ["Mg", 0.0283, 0.8327, 0.9001], ["O", 0.1306, 0.3105, 0.9444], ["Mg", 0.1262, 0.147, 0.917], ["O", 0.2372, 0.5811, 0.859], ["O", 0.1063, 0.233, 0.6775], ["O", 0.2087, 0.5479, 0.6433], ["O", 0.1495, 0.0022, 0.6828], ["O", 0.0511, 0.7518, 0.9569], ["O", 0.2142, 0.8349, 0.901], ["Mg", 0.9425, 0.7345, 0.797], ["Ta", 0.6229, 0.123, 0.5171], ["O", 0.5039, 0.2407, 0.8086], ["Ta", 0.325, 0.0481, 0.6768], ["O", 0.3509, 0.6435, 0.7014], ["O", 0.5264, 0.211, 0.9533], ["Mg", 0.7514, 0.8904, 0.8603], ["O", 0.1272, 0.113, 0.4544], ["O", 0.0181, 0.824, 0.549], ["O", 0.6752, 0.5608, 0.5534], ["O", 0.5943, 0.798, 0.6264], ["O", 0.0959, 0.6435, 0.7798], ["O", 0.7021, 0.2078, 0.4761], ["Ta", 0.8553, 0.117, 0.9043], ["Mg", 0.5988, 0.0895, 0.8242], ["Ta", 0.7213, 0.5673, 0.8142], ["O", 0.5008, 0.4241, 0.477], ["O", 0.7428, 0.4315, 0.6751], ["O", 0.3352, 0.6191, 0.7803], ["O", 0.662, 0.1908, 0.7355], ["O", 0.3442, 0.8301, 0.9866], ["O", 0.5913, 0.565, 0.6377], ["Mg", 0.5113, 0.1583, 0.6062], ["O", 0.6968, 0.0603, 0.8741], ["Mg", 0.9902, 0.8148, 0.6983], ["O", 0.0454, 0.1248, 0.605], ["Ta", 0.8301, 0.5607, 0.6967], ["O", 0.2488, 0.555, 0.9575], ["Mg", 0.4898, 0.6194, 0.7449], ["Ta", 0.3316, 0.9551, 0.8902], ["Ta", 0.3543, 0.2047, 0.8365], ["O", 0.378, 0.8782, 0.4572], ["O", 0.9985, 0.1583, 0.8717], ["O", 0.9255, 0.616, 0.5791], ["O", 0.7943, 0.2695, 0.8962], ["Ta", 0.3034, 0.4934, 0.5991], ["O", 0.7358, 0.4154, 0.7869], ["O", 0.4136, 0.4027, 0.6353], ["O", 0.8518, 0.1337, 0.6759], ["Ta", 0.6207, 0.6333, 0.9187], ["O", 0.6791, 0.7696, 0.898], ["O", 0.2388, 0.0308, 0.9464], ["O", 0.5949, 0.2482, 0.6537], ["Mg", 0.8353, 0.4314, 0.911], ["O", 0.7118, 0.5334, 0.8716], ["O", 0.8973, 0.3838, 0.9725], ["O", 0.6275, 0.6122, 0.4531], ["O", 0.6594, 0.0395, 0.6249], ["Mg", 0.5652, 0.4196, 0.5315], ["O", 0.74, 0.63, 0.7397]]}, "definitions": "The barrier for holes is the channel's valence edge less the insulator's, and that for electrons is the insulator's conduction edge less the channel's. By our own rule, the glass's valence edge passes over one filled level for every 20 anions, which in oxides usually puts it 0.2 to 0.7 eV under the highest, and with nitrogen can put it further. Its conduction edge passes over up to as many empty levels that are spread over fewer than ten atoms.", "run_times": ["r²SCAN and HSE06 on the channel's crystal in our DFT code (8 atoms): 40 s on 16 vCPUs (AMD EPYC).", "melt, quench and vibrations of the glass with PET-MAD, 6 runs (110 atoms): 1,496 to 3,610 s each on 4 vCPUs (AMD EPYC).", "r²SCAN relaxation of the glass in our DFT code, 6 runs (110 atoms): 138 to 618 s each on 16 vCPUs (AMD EPYC, Intel Xeon).", "levels of the glass in our DFT code, once with HSE06 and twice with dielectric-dependent PBE0, 6 runs (110 atoms): 251 to 332 s each on 16 vCPUs (AMD EPYC).", "melt and quench of the insulator on the channel with PET-MAD, 10 runs (225 atoms): 567 to 3,404 s each on 16 vCPUs (AMD EPYC, Intel Xeon).", "r²SCAN relaxation of the stack in our DFT code, 10 runs (225 atoms): 135 to 508 s each on 16 vCPUs (AMD EPYC, Intel Xeon)."]}